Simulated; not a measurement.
{"formula": "Zn3As2", "space_group": "P4_2/nmc", "property": "an error bar on a formation energy", "method": {"name": "BEEF-vdW's ensemble, starting from the crystal as relaxed in r²SCAN", "program": "VASP 6.6.1", "settings": {"compare": "elements"}, "run_in": "BEEF-vdW", "as_run": ["Energies in BEEF-vdW, by VASP. Each spread is one standard deviation over its ensemble of functionals, with the structures and densities held.", "The crystal was relaxed again in BEEF-vdW, and its volume grew by 7.2%."], "by_quantity": ["formation energy: BEEF-vdW, with its ensemble's spread"], "in_general": "The crystal, its elements and competing phases are relaxed in BEEF-vdW, which has an ensemble of variants (Wellendorff et al., 2012). All variants are GGAs with the same dispersion, so their spread misses shared errors. Of our 124 nonmagnetic compounds, 65% had a measured enthalpy within one spread. BEEF-vdW's formation enthalpies averaged 0.18 eV per atom too shallow for insulators, 0.12 for carbides, nitrides and borides, and about right for intermetallics. VASP gives the energies, their parts, forces and stresses, and ASE makes the ensemble's members from the parts. Our own scripts step the structures to their minima, take differences between phases, and work out the members' spread and shares."}, "notes": ["Energies in BEEF-vdW, by VASP. Each spread is one standard deviation over its ensemble of functionals, with the structures and densities held.", "It wasn't set against any competing phase."], "structure": {"origin_choice": 2, "cell": {"a": 8.316, "c": 11.736}, "sites": [["Zn", "8g", 0.25, 0.0302, 0.136], ["Zn", "8g", 0.25, 0.5029, 0.3951], ["Zn", "8g", 0.25, 0.5285, 0.8607], ["As", "4c", 0.75, 0.25, 0.0022], ["As", "4d", 0.25, 0.25, 0.4962], ["As", "8f", 0.002, 0.998, 0.25]], "relaxed_in": "r²SCAN", "starting_structure": "a calculated one from the Materials Project"}, "values": {"formation_energy_in_BEEF-vdW_in_eV_per_atom": -0.149, "spread_of_the_formation_energy_over_BEEF-vdW's_ensemble_in_eV_per_atom": 0.077}, "notes_on_the_results": {"notes": ["The crystal was relaxed again in BEEF-vdW, and its volume grew by 7.2%.", "Formation energy: −0.149 eV per atom, with a spread of 0.077, from hcp Zn (space group P6_3/mmc) and grey As (space group R-3m)."], "on_the_method": {"uncertainty_of_the_calculation": {"formation energy": "0.08 eV per atom"}}}, "run_times": {"this_calculation": ["VASP, BEEF-vdW single point, 2 runs (40 atoms): 1.7 min (8 k-points, light settings) and 16 min (64 k-points) on 32 vCPUs.", "The learned potential PET-OMat, finite-difference Hessian to precondition DFT's relaxation (40 atoms): 10 s on 4 vCPUs (AMD EPYC).", "VASP, BEEF-vdW relaxation (40 atoms, 36 k-points, 9 steps): 41 min on 32 vCPUs (Intel Xeon).", "VASP, BEEF-vdW single point with its error ensemble (40 atoms, 64 k-points): 10 min on 32 vCPUs (Intel Xeon).", "VASP, BEEF-vdW single point with its error ensemble, 2 runs (2 atoms): 17 s (320 k-points) and 29 s (4,400 k-points) on 16 vCPUs.", "Together these used 36 vCPU-hours."]}}